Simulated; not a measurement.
{"formula": "MnInO3", "space_group": "P6_3/mmc", "property": "magnetic ground state among collinear orders", "method": {"name": "r²SCAN+U (U = 1.7 eV on Mn)", "program": "dft", "known_error": "On oxides and halides with a U in our tests, it told rightly whether a magnet has a net moment or is an antiferromagnet in 158 of 184, missed measured ordered moments by 0.3 μB on average, and gave an order to 10 of 11 that really have none."}, "notes": ["The moments are spins alone, and a site's is that within a sphere whose radius is about 0.4 of its atom's shortest bond.", "A label such as O2 counts that element's sites, in the structure's order.", "Another structure of this formula, one from the Materials Project in space group P6_3cm, lies 6 meV per atom below the crystal.", "A real form can lie above another if it is made at high pressure or temperature. DFT can also misrank two forms, as r²SCAN puts rutile above anatase, and hcp Co above bcc.", "In our tests on oxides, the gap in r²SCAN with a U missed measured ones by 0.5 eV on average, and was about as often too wide as too narrow."], "caution": "Some of these results are doubtful; see the notes after them.", "structure": {"cell": {"a": 3.403, "c": 11.6}, "sites": [["Mn", "2c", "1/3", "2/3", 0.25], ["In", "2a", 0, 0, 0], ["O", "2b", 0, 0, 0.25], ["O", "4f", "1/3", "2/3", 0.0852]], "relaxed_in": "r²SCAN+U (U = 1.7 eV on Mn)", "starting_structure": "a calculated one from the Materials Project"}, "values": {"magnetic_order": "antiferromagnetic", "kind_of_order_is_decided_in_this_method": false, "net_moment_μB_per_formula_unit": 0.0, "site_moments_μB": {"Mn": [3.25, -3.25], "O2": [0.03, -0.03]}, "list_of_orders": [{"order": "spins opposed in 2/3 of the Mn–Mn pairs at 3.41 Å, 1/3 at 5.91 Å and 1/3 at 6.13 Å", "energy_meV_per_magnetic_atom": -24}, {"order": "spins opposed in 2/3 of the Mn–Mn pairs at 3.41 Å, 1/3 at 5.91 Å and 2/3 at 6.13 Å", "energy_meV_per_magnetic_atom": -24}, {"order": "the ground state's order (spins opposed in 2/3 of the Mn–Mn pairs at 3.41 Å, 2/3 at 5.91 Å and 1/3 at 6.13 Å)", "energy_meV_per_magnetic_atom": -23}, {"order": "spins opposed in 2/3 of the Mn–Mn pairs at 3.41 Å, 2/3 at 5.91 Å and half at 6.13 Å", "energy_meV_per_magnetic_atom": -23}, {"order": "parallel spins", "energy_meV_per_magnetic_atom": 0}]}, "ground_state": {"method": "r²SCAN+U", "program": "dft", "energy_above_hull_meV_per_atom": 7}, "notes_on_the_results": {"notes": ["By their coarse meshes of k-points, the list's energies can be several meV off.", "The magnetic order is undecided, since the states that were compared may fill their orbitals differently. The values are for the one that ends lowest. Spins are opposed in 2/3 of the Mn–Mn pairs at 3.40 Å. The spins form (100) layers 1.0 to 2.0 Å apart, two up and two down.", "No state is clearly lower than this one, of those found from eight collinear starts. The list's distances and energies, per Mn, are from rougher runs with fewer k-points, on the structure relaxed from parallel spins. With the two compared states relaxed and with the full k-points, this state lies 28 meV per Mn below parallel spins. In rougher runs, whose k-points may differ, another magnetic order has nearly the lowest one's energy, and a gap in r²SCAN+U that is about 0.4 eV wider. The list leaves out further states, from −23 up. In the list, the state at 0 is a metal.", "This order drops a symmetry axis through the Mn ions, whose partly filled d level can then take a filling of its orbitals that parallel spins may have missed. So its difference from parallel spins may not be a coupling of the spins, and the order is in doubt.", "In its magnetic order, a distortion strains the crystal by up to 0.6% and shifts atoms by up to 0.01 Å, which is averaged out in the structure that is given.", "The electrons with a U may settle in several states, and this is the lowest that a search found in this cell."]}}